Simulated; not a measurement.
{"formula": "Sr3MgPdO6", "space_group": "R-3c", "property": "electronic permittivity and Born charges", "method": {"name": "HSE06 perturbation theory, with the ions held, on the structure from r²SCAN", "program": "dft", "known_error": "In our tests of HSE06 on 19 crystals without moments, the electronic permittivity was typically 2% from the measured one, and at worst 35% too low."}, "notes": ["The indices and the reflectance, at normal incidence, hold well below the gap and above the vibrations, and the polarisability is by Clausius and Mossotti's relation. A single permittivity is a mean over directions, and the single index and the reflectance follow from the mean electronic permittivity. The principal indices are listed lowest first, and the birefringence is their spread.", "Tensors have x along a and y in the plane of a and b, and a Born tensor is that of the atom at its site's listed position, with a row for each direction of the field.", "The structure's stability wasn't tested in HSE06.", "The remaining notes are on the crystal's structure and ground state.", "In our tests on compounds of Rh, Ir, Pd, Pt or Au with oxygen or a halogen, the gap in r²SCAN was typically 30 to 50% narrower than HSE06's, which may itself be too wide."], "values": {"electronic_permittivity": 4.17, "refractive_index": 2.04, "principal_refractive_indices": [2.019, 2.019, 2.088], "birefringence": 0.068, "reflectance_below_the_gap": 0.117, "electronic_polarisability_Å3_per_formula_unit": 18.1, "electronic_permittivity_tensor": [[4.08, 0, 0], [0, 4.08, 0], [0, 0, 4.36]], "born_charges_e": [{"site": "Sr", "mean": 2.64, "tensor": [[2.72, 0, 0], [0, 2.92, 0.38], [0, 0.36, 2.27]]}, {"site": "Mg", "mean": 1.89, "tensor": [[1.26, 0, 0], [0, 1.26, 0], [0, 0, 3.16]]}, {"site": "Pd", "mean": 2.41, "tensor": [[2.18, 0.01, 0], [-0.01, 2.18, 0], [0, 0, 2.86]]}, {"site": "O", "mean": -2.04, "tensor": [[-1.68, 0.46, -0.25], [0.34, -2.29, 0.6], [-0.41, 0.84, -2.14]]}]}, "structure": {"cell": {"a": 9.635, "c": 11.014}, "sites": [["Sr", "18e", 0.3667, 0, 0.25], ["Mg", "6a", 0, 0, 0.25], ["Pd", "6b", 0, 0, 0], ["O", "36f", 0.0218, 0.1726, 0.3851]], "relaxed_in": "r²SCAN", "starting_structure": "a guess, made by putting other elements into another crystal's structure, and relaxing or resizing it with learned potentials"}, "ground_state": {"method": "r²SCAN", "program": "dft", "energy_above_hull_meV_per_atom": 0, "magnetic_order": "none"}, "run_times": {"this_property": ["HSE06 single point (22 atoms, 3×3×3 k-mesh): 21 s on 16 vCPUs (AMD EPYC).", "HSE06 DFPT permittivity and Born charges with their ground state (22 atoms, 3×3×3 k-mesh, further k-points of its own for the field's response): 55 s on 32 vCPUs (AMD EPYC).", "Together these used 35 vCPU-minutes."]}}